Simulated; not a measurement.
{"material": "amorphous Zn₄₂Sn₃₂In₂₆ oxide", "family": "amorphous oxide semiconductors", "design": {"base": "Zn", "second": "In", "second_percent": 26, "third": "Sn", "third_percent": 32, "fourth": null, "fourth_percent": 0}, "nominal_atomic_percent": {"In": 10.61, "O": 59.18, "Sn": 13.06, "Zn": 17.14}, "method": "The learned potential PET-MAD-S 1.6 cooled 6 melts of about 99 atoms (starting temperature 3500 to 4000 K) at 79 to 230 K/ps, with its pressure corrected to DFT's, to 45% of their starting temperature, and then to 300 K in a few ps. r²SCAN+rVV10 then relaxed each glass's atoms and volume at 0 K. Springs kept the hot anions from pairing. So fast a quench leaves more disorder than a real glass has, and the composition may really crystallise or unmix. VASP then calculated the cells in r²SCAN+rVV10 at one k-point, without spin. A cell counts as relaxed if no force is over 0.15 eV/Å. A learned potential proposes how the ions follow a strain or a field, and directions in which it slides are pinned. That can leave one cell's modulus a fifth too high. The moduli are Voigt's averages, an upper bound. Neighbours are counted within 1.32 times the cation's usual distance to its three nearest anions, and their means are over the cations. The mean bond length averages each kind of bond's median. The formation energy is from the elements' crystals and molecules, whose runs had their own cutoff and k-meshes, with no correction. The electrons' responses are plain r²SCAN's. ε∞ is from our DFT code, by perturbation theory on a 3×3×3 mesh, with the cells as VASP had relaxed them. The ions' part of κ is VASP's, with Born charges from a finite field at one k-point. The spectrum is VASP's, of independent electrons on a 3×3×3 mesh, with the empty bands raised by HSE06's shift. Tauc's line is fitted where α is 30,000 to 200,000 per cm, and no gap is given where it ends well below the cells' lowest transitions. The index is at 633 nm, from our DFT code's ε∞, with that spectrum's dispersion.", "check_against_measurements": {"summary": "Against measurements on dense films and bulk glasses of oxides and oxynitrides, this method's mean error, and its root-mean-square error in a change, were: density 1% low and 5% (45 cases); Young's modulus 18% low and 21% (29 cases); index 1% high and 3% (34 cases); dielectric constant κ 3% low and 37% (76 cases); Tauc gap 13% low and 23% (31 cases, and 1 with no value). Over amorphous materials of all sorts, they were 1% high and 2% for 50 bond lengths, and 1% high and 13% for 53 coordination numbers. No formation energy or thermal conductivity was compared. Those cases had ε∞ from VASP's finite field at one k-point, so the index and κ with our DFT code's ε∞ haven't been compared with measurements.", "properties": {"density": {"bar": "met", "least_change_taken_as_resolved": "12%"}, "Young's modulus": {"bar": "missed, with an error in a change of 21% (23% among films), against a bar of 11% and 64% for predicting no change", "least_change_taken_as_resolved": "26%"}, "refractive index": {"bar": "missed, with an error in a change of 4.1% among films, against a bar of 3.5% and 19% for predicting no change", "least_change_taken_as_resolved": "7%"}, "dielectric constant κ": {"bar": "missed, with an error in a change of 37% (45% among films), against a bar of 15% and 90% for predicting no change", "least_change_taken_as_resolved": "57%"}, "mean bond length": {"bar": "missed, with an error in a change of 2.7% among films, against a bar of 2% and 22% for predicting no change", "least_change_taken_as_resolved": "4%"}, "mean coordination number": {"bar": "missed, with an error in a change of 13% (15% among films), against a bar of 10% and 69% for predicting no change", "least_change_taken_as_resolved": "17%"}}}, "density_g_per_cm3": {"mean": 6.35, "standard_error": 0.048, "cells": 6}, "youngs_modulus_gpa": {"mean": 105.69, "standard_error": 3.681, "cells": 6}, "refractive_index": {"mean": 2.162, "standard_error": 0.008, "cells": 4}, "static_dielectric_constant": {"mean": 15.268, "standard_error": 0.42, "cells": 4}, "mean_coordination": {"mean": 5.169, "standard_error": 0.051, "cells": 6}, "mean_bond_length_angstrom": {"mean": 2.069, "standard_error": 0.004, "cells": 6}, "formation_energy_ev_per_atom": {"mean": -1.694, "standard_error": 0.007, "cells": 6}, "reuss_lower_bound_on_youngs_modulus_gpa": 95.745, "neighbours": {"In": {"O": {"number": 5.726, "median_distance_angstrom": 2.162}}, "O": {"In": {"number": 1.011, "median_distance_angstrom": 2.162}, "Sn": {"number": 1.245, "median_distance_angstrom": 2.058}, "Zn": {"number": 1.308, "median_distance_angstrom": 2.008}}, "Sn": {"O": {"number": 5.603, "median_distance_angstrom": 2.058}}, "Zn": {"O": {"number": 4.5, "median_distance_angstrom": 2.008}}}, "notes_on_the_results": {"remarks": ["1 of the 6 melts showed Bragg peaks at first, and ended amorphous only when cooled again, faster.", "HSE06's highest filled and lowest empty levels at Γ, which may be a defect's, lie 1.91, 2.03, 2.21, 1.95 eV apart in the cells. It puts the six levels on each side of the gap 1.17 eV further apart, on average, than r²SCAN does.", "No Tauc gap is given, since the fitted line ends below the cells' lowest transitions.", "The cells' own indices are 2.160, 2.173, 2.140, 2.175, and those cells' mean density is 6.364 g/cm³.", "These cells' mean spectrum absorbs at the index's wavelength (α is about 1,000 cm⁻¹), so that figure is the real part."]}, "run_times": ["r²SCAN response to a field in our DFT code, 4 runs (98 to 103 atoms): 26 to 32 s each on one H100."]}